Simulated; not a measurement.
{"formula": "CaPdGe3", "space_group": "P2/m", "property": "orbital make-up of the electronic states", "method": {"name": "r²SCAN, with Löwdin's projections of the states", "program": "our DFT code", "known_error": "In our tests on 61 crystals, our DFT code and VASP agreed within 0.05 eV on a centre and 1 point on a share nine times in ten, but another choice of orbitals often changes a share by 10 to 60% of itself, and typically moves a centre by 0.1 eV, or by 0.3 for an early metal's d and 0.7 for a metal's p."}, "notes": ["Our DFT code projects the states on free atoms' orbitals, made orthogonal by Löwdin's method, and our own script averages over energy, so counts and shares are approximate.", "A shell's centre is the mean energy of the middle 80% of its filled states, over all its element's atoms, and its marks are the means around their 10% and 90% points. Its count includes its share of the bonds, so a formally empty shell has one too.", "Energies are from the Fermi level, and states are counted down to −12 eV, or −17 for Ge 4s and Ge 4p. A shell may have gaps between its marks, so its centre is a mean and needn't be a level. Weight in a distant band can pull a mark far out, and the centre too.", "Densities of states are of both spins, and are converged to about 5%, except beside narrow peaks and in dips. Those at the Fermi level are averaged over about 0.1 eV, so beside a steep edge they take in its tail.", "The rest of the states lies in shells that aren't named, such as most elements' outer s, or in no orbital, as between the atoms. Most metals' empty p shells aren't projected on, so their neighbours' counts and shares take in part of that weight.", "The empty d shell of Ca is projected on for the shares, and not for the counts.", "The d shell of Ca is wide enough to take in part of the neighbours' states, so its weight at the Fermi level can be too high."], "caution": "The crystal's structure or ground state is in some doubt; see the notes after the results.", "values": {"filled_shells": {"Pd 4d": {"electrons_per_atom": 9.3, "centre_eV": -3.89, "lower_mark_eV": -5.5, "upper_mark_eV": -2.0}, "Ge 4s": {"electrons_per_atom": 1.5, "centre_eV": -8.7, "lower_mark_eV": -11.3, "upper_mark_eV": -3.2}, "Ge 4p": {"electrons_per_atom": 2.9, "centre_eV": -3.23, "lower_mark_eV": -7.8, "upper_mark_eV": -0.7}}, "states_at_the_fermi_level_per_eV_per_atom": 0.27, "mean_states_per_eV_per_atom_in_ranges_from_the_fermi_level": {"−1.5 to 0 eV": 0.44, "−0.3 to 0 eV": 0.3, "0 to 0.3 eV": 0.28, "0 to 1.5 eV": 0.27}, "shares_at_the_fermi_level_percent": {"Ge 4p": 58, "Ca 3d": 17, "Pd 4d": 12, "Ge 4s": 7, "the rest": 5}, "states_at_the_fermi_level_per_eV_per_atom_of_its_element": {"Ca 3d": 0.24, "Pd 4d": 0.17, "Ge 4s": 0.034, "Ge 4p": 0.27}}, "structure": {"cell": {"a": 4.176, "b": 4.229, "c": 11.592, "beta": 100.18}, "sites": [["Ca", "2m", 0.1697, 0, 0.334], ["Pd", "2n", 0.4059, 0.5, 0.7763], ["Ge", "2m", 0.3829, 0, 0.8943], ["Ge", "2n", 0.0464, 0.5, 0.1072], ["Ge", "2n", 0.2808, 0.5, 0.5615]], "relaxed_in": "r²SCAN", "starting_structure": "a calculated one from the Alexandria database"}, "ground_state": {"method": "r²SCAN", "program": "our DFT code", "energy_above_hull_meV_per_atom": 54, "magnetic_order": "none"}, "notes_on_the_results": {"notes": ["Within 1.5 eV of the Fermi level the density of states, per eV and atom and averaged over about 0.1 eV, is highest (0.51) at −1.45 eV. Within 1.5 eV of the Fermi level it is lowest (0.23) at +1.35 eV.", "The remaining notes are on the crystal's structure and ground state.", "Another structure of this formula, one built by analogy with a form of SrPdGe₃, in space group I4mm, lies 10 meV per atom below the crystal."]}, "run_times": {"this_property": ["Our DFT code, r²SCAN single point with density of states, 2 runs (10 atoms, 243 k-points, 1,536-point k-mesh for the density of states): 25 to 53 s each on 16 vCPUs.", "Of these, the runs added for the analysis of the shells (methods run: r²SCAN) used 14 vCPU-minutes.", "Of these, the runs added for the analysis of the Fermi level (methods run: r²SCAN) used 6.7 vCPU-minutes.", "A calculation may also rest on runs that weren't added for it."]}}